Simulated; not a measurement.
{"formula": "La2Co4InGe3", "space_group": "P-4m2", "property": "magnetic moments under pressure", "method": {"name": "r²SCAN, from cells of slightly less and more volume with the shape and atoms relaxed, at 0 K", "program": "dft", "known_error": "In our tests of r²SCAN on three strongly magnetic metals, the net moment's fall with pressure was within 12% of the measured one in two of them, but three times too small in YFe₂, and in 29 crystals whose d ln m/d ln V was 1 or more, another meta-GGA found no magnetic order in half, and typically differed by a factor of two in the rest."}, "notes": ["The remaining notes are on the crystal's structure and ground state.", "r²SCAN puts the magnetic metals Cr, Fe and Co too low in energy beside many of their compounds, so one that has been made can seem unstable, most of all where that element is among its competing phases.", "r²SCAN can give a metal moments that are too large, or that the real one lacks, and can choose the wrong order."], "structure": {"cell": {"a": 4.195, "c": 10.456}, "sites": [["La", "2g", 0, 0.5, 0.2342], ["Co", "1a", 0, 0, 0], ["Co", "1b", 0.5, 0.5, 0], ["Co", "2g", 0, 0.5, 0.6446], ["In", "1c", 0.5, 0.5, 0.5], ["Ge", "1d", 0, 0, 0.5], ["Ge", "2g", 0, 0.5, 0.8815]], "relaxed_in": "r²SCAN", "starting_structure": "a guess, made by putting other elements into a known structure and scaling its cell"}, "values": {"log_moment_slope_with_log_volume": 1.68, "hydrostatic_bulk_modulus_GPa": 86.2}, "ground_state": {"method": "r²SCAN", "program": "dft", "energy_above_hull_meV_per_atom": 137, "magnetic_order": "ferrimagnetic"}, "notes_on_the_results": {"notes": ["With 2% less and more volume (steps of 0.02 in ln V), and the shape and atoms relaxed, in the same magnetic order, the pressure changes by +1.80 and −1.65 GPa, which is a bulk modulus of 86.2 GPa. Each 1% of volume changes a by 0.39% and c by 0.23%.", "The integral of the spin density's size, which is 0.68 μB per atom, changes by −3.55% when squeezed and by +3.16% when stretched, so d ln m/d ln V is 1.68.", "The remaining notes are on the crystal's structure and ground state.", "Its opposed Co moments are equal, as in an antiferromagnet, and it counts as ferrimagnetic only because no symmetry relates their sites."]}, "run_times": {"this_property": ["r²SCAN relaxation in a fixed cell, 6 runs (10 atoms, 486 k-points, spin-polarised): from 45 s to 2.6 min (both of those: 2 steps) on 16 vCPUs, summing to 7.7 min."]}}